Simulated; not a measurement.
{"formula": "Ag2CdSiSe3S", "space_group": "Cm", "property": "point defect", "of": {"defect": "interstitial H"}, "method": {"name": "HSE06 supercell at one k-point, with the atoms held where r²SCAN+rVV10 left them after a search in PBEsol, and corrected for its size", "program": "VASP 6.6.1, with our DFT code for the band gap and the permittivities, and pydefect 0.10.1 for the correction", "known_error": "Hydrogen's levels were 0.09 eV from measured ones on average in eight semiconductors."}, "notes": ["Charges from +1 to −1 were calculated, in a supercell of 48 atoms whose images lie 10.8 Å apart. There, at one mean-value k-point, away from Γ, VASP relaxed twelve defect structures with PBEsol, and then, with r²SCAN+rVV10, the best at each charge that the defect held. A relaxation stops, often at its first step in the second functional, once it is predicted to gain under 4 meV more in the first or 8 meV in the second, and that gain is counted. One that runs out of steps may have up to 50 meV left. The size correction (after Kumagai and Oba) uses a static permittivity of 8.9 to 10.6 by axis.", "Only its likeliest places were calculated, so a lower one may have been missed. Only the nearest neighbours are listed, so longer bonds may be left out.", "The remaining notes are on the crystal's structure and ground state.", "r²SCAN+rVV10 puts Cu's and Ag's filled d levels too high, so such a compound's gap is typically 0.6 to 1.1 eV too narrow, and can close."], "values": {"host_band_gap_eV": 1.52, "stable_charges": [1, -1], "transition_levels": [{"charges": "+1/-1", "above_valence_band_eV": 1.19, "below_conduction_band_eV": 0.32}]}, "structure": {"cell": {"a": 8.05, "b": 8.149, "c": 7.134, "beta": 123.69}, "sites": [["Ag", "4b", 0, 0.2303, 0], ["Cd", "2a", 0.5122, 0, 0.4839], ["Si", "2a", 1.0114, 0, 0.4836], ["Se", "2a", 0.6703, 0, 0.2408], ["Se", "4b", 0.1157, 0.2221, 0.7178], ["S", "2a", 0.1257, 0, 0.2758]], "relaxed_in": "r²SCAN+rVV10", "starting_structure": "a calculated one from the Open Quantum Materials Database"}, "ground_state": {"method": "r²SCAN+rVV10", "program": "our DFT code", "energy_above_hull_meV_per_atom": 43, "magnetic_order": "none"}, "notes_on_the_results": {"notes": ["VASP then ran HSE06 on three of the defect's structures and on the perfect cell, with the atoms held. Those are the states that were stable in r²SCAN or might become so, and the hybrid hasn't tested any other charge. The valence-band top is the perfect cell's highest level, moved by r²SCAN's step from its k-point to the true top, and the gap of 1.5 eV is HSE06's by our DFT code.", "As the Fermi level rises through the gap, the defect's charge goes from +1 to −1. (+1/−1) lies 1.19 eV above the valence-band top and 0.32 eV below the conduction-band bottom. It takes more than one electron at once (negative U), and there the charge 0 lies 0.30 eV higher by a hydrogen-like estimate.", "Counting from the valence-band top, the study from r²SCAN+rVV10's energies, in the same gap, has (+1/−1) at 1.04 eV.", "At a charge of +1, it has 1 S at 1.37 Å, and one Ag atom has moved 1.0 Å away from it. At a charge of −1, it has 1 Si at 1.50 Å, and one Si atom has moved 0.8 Å towards it."]}, "run_times": {"this_property": ["Our DFT code, r²SCAN single point, 2 runs (8 atoms): 14 s (60 k-points) and 16 s (200 k-points) on 4 vCPUs.", "Our DFT code, r²SCAN single point with band energies, 3 runs (8 atoms): from 15 s (128 k-points, bands at 10 k-points) to 46 s (128 k-points, bands at 173 k-points) on 4 vCPUs, summing to 81 s.", "Our DFT code, HSE06 single point with band energies (8 atoms, 75 k-points, bands at 2 k-points): 1.7 min on 16 vCPUs (AMD EPYC).", "Our DFT code, r²SCAN DFPT Γ-point phonons, permittivity and Born charges with their ground state (8 atoms, 128 k-points, 432-point k-mesh for the density and further k-points of its own for the field's response): 2.0 min on 16 vCPUs (AMD EPYC).", "pydefect, finite-size charge corrections, 15 runs: 2 to 3 s each on 4 vCPUs (AMD EPYC), summing to 44 s.", "Its runs, timed or not, include those on the perfect crystal, and the semilocal search for the defect's structures."]}}